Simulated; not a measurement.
{"formula": "LaRhIn", "space_group": "P2_1/m", "property": "relaxed structure and formation energy", "method": {"name": "r²SCAN", "program": "dft", "known_error": "On alloys and other crystals with few anions or none in our tests, it missed measured formation enthalpies by 0.05 eV per atom and volumes by 1.5% on average. Its competing phases and elements may have used any of our builds. Put on one zero, their energies agreed within 0.13 meV per atom in nine of ten, but about one magnetic run in fifty ended in another state."}, "notes": ["A learned potential took the relaxation's first steps, and DFT finished it. No distortion of lower symmetry was looked for, except any that an order of spins or orbitals brings, so the crystal may be unstable against one.", "The hull is built from a list of measured and predicted phases of these elements, in the same method. Most of those were relaxed by a learned potential and then loosely by DFT, which in a few left the potential's cell as it was.", "In our tests the cohesive energies of 22 transition metals missed by 0.4 eV per atom on average, and a compound carries its elements' errors in proportion.", "The states at the Fermi level are averaged over about 0.1 eV.", "A label such as La1 counts that element's sites, in the structure's order.", "The formation energy is relative to double hcp La, fcc Rh and tetragonal In."], "values": {"formation_energy_eV_per_atom": -0.815, "energy_above_hull_meV_per_atom": 8, "cohesive_energy_eV_per_atom": 4.74, "band_gap_eV": 0.0, "states_at_fermi_level_per_eV_per_atom": 0.62, "unenhanced_sommerfeld_coefficient_mJ_per_K2_per_mol_of_atoms": 1.46, "density_g_per_cm3": 8.5, "volume_Å3_per_atom": 23.22, "magnetic_order": "none", "dimensions_of_bonding": 3, "is_polar": false, "nearest_neighbours_Å": {"Rh–In": 2.77, "La–Rh": 2.89}, "neighbours": {"La1": "5 Rh (2 at 3.07, 1 at 3.10 and 2 at 3.18 Å), 4 In (2 at 3.32 and 2 at 3.41 Å) and 4 La (1 at 3.87, 2 at 3.90 and 1 at 3.97 Å) [1 more In at 3.83 Å]", "La2": "5 Rh (2 at 3.05, 2 at 3.11 and 1 at 3.31 Å), 6 In at 3.33 to 3.65 Å and 4 La (1 at 3.87, 2 at 3.93 and 1 at 4.04 Å)", "La3": "5 Rh (1 at 2.89, 2 at 3.09 and 2 at 3.26 Å), 7 In (5 at 3.36 and 2 at 3.44 Å) and 5 La at 3.97 to 4.21 Å", "Rh1": "4 In (2 at 2.77, 1 at 2.95 and 1 at 3.00 Å) and 5 La (2 at 3.09, 1 at 3.10 and 2 at 3.18 Å)", "Rh2": "5 In (2 at 2.80, 2 at 2.82 and 1 at 2.90 Å) and 4 La (1 at 2.89, 2 at 3.11 and 1 at 3.31 Å)", "Rh3": "3 In (1 at 2.83, 1 at 2.86 and 1 at 2.87 Å) and 6 La (2 at 3.05, 2 at 3.07 and 2 at 3.26 Å)", "In1": "4 Rh (2 at 2.80, 1 at 2.87 and 1 at 2.95 Å), 7 La at 3.32 to 3.65 Å and 1 In at 3.35 Å", "In2": "4 Rh (2 at 2.82, 1 at 2.83 and 1 at 2.90 Å), 3 In (2 at 3.04 and 1 at 3.35 Å) and 5 La (2 at 3.33, 1 at 3.34 and 2 at 3.36 Å) [distorted cuboctahedron]", "In3": "4 Rh (2 at 2.77, 1 at 2.86 and 1 at 3.00 Å), 2 In at 3.20 Å and 5 La (3 at 3.36 and 2 at 3.41 Å)"}, "lowest_mixture_of_other_formulas": [{"formula": "LaRhIn2", "space_group": "Cmcm", "share_of_atoms": 0.667, "formation_energy_eV_per_atom": -0.772, "structure_is_from": "the Materials Project"}, {"formula": "LaRh", "space_group": "P6_3/mmc", "share_of_atoms": 0.333, "formation_energy_eV_per_atom": -0.812, "structure_is_from": "Alexandria"}], "energy_above_that_mixture_meV_per_atom": -30}, "structure": {"cell": {"a": 7.751, "b": 4.211, "c": 12.807, "beta": 90.69}, "sites": [["La", "2e", 0.0466, 0.25, 0.1251], ["La", "2e", 0.1658, 0.25, 0.4194], ["La", "2e", 0.557, 0.25, 0.2133], ["Rh", "2e", 0.2531, 0.25, 0.9191], ["Rh", "2e", 0.7387, 0.25, 0.4113], ["Rh", "2e", 0.7564, 0.25, 0.7456], ["In", "2e", 0.1189, 0.25, 0.7028], ["In", "2e", 0.5023, 0.25, 0.5854], ["In", "2e", 0.6365, 0.25, 0.9558]], "relaxed_in": "r²SCAN", "before_relaxation": {"source": "a calculated one from the Alexandria database", "space_group": "P2_1/m", "cell": {"a": 7.719, "b": 4.224, "c": 12.956, "beta": 90.88}, "sites": [["La", "2e", 0.0428, 0.25, 0.1253], ["La", "2e", 0.1632, 0.25, 0.4192], ["La", "2e", 0.552, 0.25, 0.2133], ["Rh", "2e", 0.2518, 0.25, 0.9167], ["Rh", "2e", 0.7434, 0.25, 0.4142], ["Rh", "2e", 0.7551, 0.25, 0.7475], ["In", "2e", 0.1209, 0.25, 0.7031], ["In", "2e", 0.502, 0.25, 0.5863], ["In", "2e", 0.6389, 0.25, 0.9566]]}}, "notes_on_the_results": {"notes": ["The crystal lies 8 meV per atom above another structure of this formula, one built by analogy with a form of LuRhIn, in space group Pnma. That structure has a formation energy of −0.824 eV per atom and 23.0 Å³ per atom, and is listed with 12 atoms in its primitive cell. On its own mesh of k-points, that structure's gap is zero in r²SCAN.", "Another structure of this formula, one from the Materials Project in space group P-62m, lies 6 meV per atom above the crystal.", "No lower state came from starting with parallel or opposed spins."]}, "run_times": {"relaxation_and_ground_state": ["The learned potential PET-MAD, first guess at the structure, which DFT may not use (18 atoms): 19 s on 4 vCPUs (AMD EPYC).", "r²SCAN single point, 2 runs (18 atoms): 18 s (72 k-points, light settings) and 23 s (24 k-points, spin-polarised) on 4 vCPUs (AMD EPYC).", "r²SCAN single point, 9 runs (18 atoms): from 8 s to 16 s (both of those: 72 k-points, spin-polarised, light settings) on 16 vCPUs, summing to 1.9 min.", "r²SCAN relaxation (18 atoms, 100 k-points, 6 steps): 15 s on 16 vCPUs (AMD EPYC).", "r²SCAN single point with band energies (18 atoms, 120 k-points, bands at 183 k-points): 26 s on 16 vCPUs (AMD EPYC).", "Together these used 45 vCPU-minutes."]}}